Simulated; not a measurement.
{"formula": "HoB2", "space_group": "P6/mmm", "property": "relaxed structure and ground state", "method": {"name": "PBE0", "program": "our DFT code", "in_general": "The crystal is relaxed with density functional theory in our DFT code, a plane-wave PAW code, using PBE0, a hybrid functional with a quarter of exact exchange, with spin. DFT starts from a learned potential's guess (PET-MAD or PET-OMat) where that lies near the starting structure, and from the starting structure too where the guess goes far. A few collinear magnetic orders are tried wherever a moment survives, and the relaxation keeps the starting symmetry unless such an order lowers it. All this is at 0 K, for perfectly ordered crystals, without zero-point energy, spin–orbit coupling, a Hubbard U or long-range dispersion forces. Here r²SCAN relaxes each crystal first and searches its magnetic orders. PBE0 then relaxes it again on a coarser k-mesh, and its energy is corrected to the usual mesh by the change that r²SCAN shows between the two. In HSE06, where we tested it, that leaves an error of about 2 meV per atom in an insulator, and up to 20 in a metal. Where both functionals give a crystal no moments and a gap of over 0.15 eV, and r²SCAN shows that the coarser mesh displaces its structure, that is corrected in the same way.", "caveats": ["Holding 4f in the core can leave false steps in formation energy against La and Lu, which keep it in the valence. We haven't measured them in PBE0. A frozen 4f shell overstates the lanthanides' contraction. In our r²SCAN tests against measured cells, insulators' volumes were typically 2% too large with Pr or Nd and 1 to 2% too small with Dy to Tm, against 0.5% too large with Y, La or Lu.", "Our PAW files hold the 4f electrons of Ho in the core, as those of a trivalent ion, so its 4f moments and levels are left out unless a method treats that shell by name."]}, "notes": ["Ho is calculated as trivalent, with its 4f electrons held in the core, so their moment and levels are left out. Its PAW file is pslibrary's, regenerated by Quantum ESPRESSO 7.5's atomic code with an added f projector that was set by agreement with VASP.", "Holding 4f in the core can leave false steps in formation energy against La and Lu, which keep it in the valence. We haven't measured them in PBE0. A frozen 4f shell overstates the lanthanides' contraction. In our r²SCAN tests against measured cells, insulators' volumes were typically 2% too large with Pr or Nd and 1 to 2% too small with Dy to Tm, against 0.5% too large with Y, La or Lu.", "PBE0 began from r²SCAN's result, and ran on a coarser k-mesh. Its energy is corrected to the usual mesh by the change that r²SCAN shows between the two, which in a metal leaves it uncertain by 5 to 20 meV per atom."], "values": {"volume_Å3_per_atom": 11.8, "density_g_per_cm3": 8.75, "band_gap_eV": 0.0, "magnetic_order_without_4f_moments": "none"}, "structure": {"cell": {"a": 3.274, "c": 3.814}, "sites": [["Ho", "1a", 0, 0, 0], ["B", "2d", "1/3", "2/3", 0.5]], "relaxed_in": "PBE0", "starting_structure": "a measured one from the Crystallography Open Database", "before_relaxation": {"space_group": "P6/mmm", "cell": {"a": 3.281, "c": 3.813}, "sites": [["Ho", "1a", 0, 0, 0], ["B", "2d", "1/3", "2/3", 0.5]]}}, "measured": ["Measured at an unlisted temperature: a = 3.281 Å and c = 3.813 Å (Institute of Physics, Conference Series 37, 255, 1978; COD 1510717). The relaxed volume is 0.4% smaller."], "notes_on_the_results": {"notes": ["Relaxed HoB₂: space group P6/mmm, 3 atoms in the primitive cell, 11.80 Å³ per atom, 8.75 g/cm³", "Neighbours: Ho has 12 B at 2.68 Å and 6 Ho at 3.27 Å. B has 3 B at 1.89 Å and 6 Ho at 2.68 Å.", "Formation energy: −0.645 eV per atom, from hcp Ho (space group P6_3/mmc, with weak ferrimagnetic 5d moments in PBE0) and α-rhombohedral B (space group R-3m).", "Magnetism: no moments. Ho's 4f moment is left out, since its 4f electrons are held in the core. No lower state with moments came from a search in r²SCAN.", "r²SCAN had relaxed the crystal to 11.88 Å³ per atom.", "Band gap (PBE0): none, so it is a metal."]}, "run_times": {"this_calculation": ["Our DFT code, r²SCAN single point, 6 runs (3 atoms): from 2 s (800 k-points) to 4 s (6,800 k-points) on 4 vCPUs (AMD EPYC), summing to 18 s.", "Our DFT code, r²SCAN relaxation, 2 runs (3 atoms): 4 s (1,440 k-points, 6 steps) and 9 s (6,800 k-points, 7 steps) on 4 vCPUs (AMD EPYC).", "Our DFT code, PBE0 relaxation (3 atoms, 800 k-points, 6 steps): 72 s on 16 vCPUs (AMD EPYC).", "Together these used 21 vCPU-minutes."]}}